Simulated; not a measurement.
{"formula": "PbLa2Br2", "space_group": "P-3m1", "property": "effective masses", "method": {"name": "r²SCAN+rVV10 without spin–orbit coupling or phonons, as the bare bands' conductivity masses, averaged over each edge's carriers at 300 K", "program": "The DFT code and BoltzTraP2 26.3.1", "known_error": "Without spin–orbit coupling, masses in compounds of Tl, Pb, Bi, Po or At can be far off, and in our tests on two lead chalcogenides were about four times the measured ones or more."}, "notes": ["A carrier's mass is the harmonic mean over directions.", "The distance to the next band is the least at one k-point, among the states within 0.1 eV of the edge.", "Spin–orbit coupling on its heavy atoms can change the masses markedly.", "Spin–orbit coupling splits a degenerate valence top, and can make the holes' density-of-states mass lighter.", "The remaining notes are on the crystal's structure and ground state.", "The ground state's two gaps alone don't show whether spin–orbit coupling has inverted the bands.", "Without spin–orbit coupling, the gap in r²SCAN+rVV10 of a compound of Pb, Bi or Po can be far wider than the real one, as it is in PbTe and Bi₂Te₃.", "With spin–orbit coupling a gap in r²SCAN+rVV10 is usually too narrow, unless the bands are inverted, so it needn't be nearer the real one than the gap without."], "caution": "Some of these results are doubtful; see the notes after them.", "values": {"electron_mass_mₑ": 0.39, "electron_masses_by_direction_mₑ": {"in the ab plane": 0.32, "along c": 0.64}, "electron_density_of_states_mass_mₑ": 1.1, "effective_density_of_conduction_states_at_300_K_per_cm3": 2.8e+19, "conduction_bottom_at": "M", "distance_to_the_next_conduction_band_eV": 1.26, "hole_mass_mₑ": 1.3, "hole_masses_by_direction_mₑ": {"in the ab plane": 0.89, "along c": 11}, "hole_density_of_states_mass_mₑ": 2.8, "effective_density_of_valence_states_at_300_K_per_cm3": 1.2e+20, "valence_top_at": "Γ", "distance_to_the_next_valence_band_eV": 0.0}, "structure": {"cell": {"a": 4.614, "c": 9.538}, "sites": [["Pb", "1a", 0, 0, 0], ["La", "2d", "1/3", "2/3", 0.1918], ["Br", "2d", "1/3", "2/3", 0.64]], "relaxed_in": "r²SCAN+rVV10", "starting_structure": "a calculated one from the Open Quantum Materials Database"}, "ground_state": {"method": "r²SCAN+rVV10", "program": "dft", "energy_above_hull_meV_per_atom": 11, "magnetic_order": "none"}, "notes_on_the_results": {"notes": ["Two bands meet at the valence top, to within 5 meV.", "Spin–orbit coupling may invert these bands, which would make these masses false."]}, "run_times": {"this_property": ["r²SCAN+rVV10 single point with band energies, 2 runs (5 atoms, 196 k-points, bands at 50 k-points): 7 to 9 s each on 4 vCPUs (AMD EPYC).", "r²SCAN+rVV10 single point with band energies, 4 runs (5 atoms, 196 k-points): from 5 s (bands at 192 k-points) to 8 s (bands at 320 k-points) on 16 vCPUs (AMD EPYC), summing to 25 s.", "BoltzTraP2, band interpolation and Boltzmann transport (5 atoms, 3 bands, 497 irreducible k-points): 37 s on 4 vCPUs (Intel Xeon).", "Together these used 10 vCPU-minutes."]}}